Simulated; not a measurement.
{"formula": "PdPtCuSn", "space_group": "I-4m2", "property": "optical response and colour of a metal", "method": {"name": "r²SCAN", "program": "dft", "known_error": "In our tests on 21 metals, its reflectance near 633 nm missed the measured one by 4 percentage points in the median, but by 19 to 28 in copper, TiN and AuAl₂, and in an earlier test by 38 in VN."}, "notes": ["The spectrum is that of independent particles, without local fields or spin–orbit coupling. The free electrons' damping isn't calculated, but taken as 0.1 eV. The transitions between bands are smeared by 0.1 eV, and their lifetimes, which would smooth peaks and dips, are left out.", "A reflectance is a flat surface's at normal incidence, and the colour is that of its mirror reflection in daylight. They and ε are means over polarisations. The film is free-standing and has that mean ε, and the sunlight is AM1.5G. The sphere is far smaller than the wavelength, and a value for a range is a mean over photon energy.", "r²SCAN puts the filled d bands of Cu too high, so any transitions from them begin too low, in a true metal by some tenths of an eV.", "The lowest plasmon is taken as the first energy at which ε₁ rises through zero with an ε₂ under 2, or under 5 if that zero is sharp. The strongest peak of energy loss can lie far higher. Over 8 eV ε₁ often grazes zero, so the plasmon can be many eV wide, and another zero could have counted. Its energy hasn't been tested against measurement."], "structure": {"cell": {"a": 4.052, "c": 7.508}, "sites": [["Pd", "2a", 0, 0, 0], ["Pt", "2b", 0, 0, 0.5], ["Cu", "2c", 0, 0.5, 0.25], ["Sn", "2d", 0, 0.5, 0.75]], "relaxed_in": "r²SCAN", "starting_structure": "a calculated one from the Alexandria database"}, "values": {"unscreened_plasma_energy_of_free_electrons_eV": 6.79, "least_unscreened_plasma_energy_over_polarisations_eV": 5.77, "polarisation_of_plasmon_and_onset": "along c", "lowest_plasmon_eV": 14.64, "interband_onset_eV": null, "reflectance_percent": {"450 nm": 48, "550 nm": 49, "633 nm": 53, "650 nm": 54}, "permittivity_at_633_nm": {"ε1": -2.7, "ε2": 12}, "interband_ε2": {"0.5 eV": 42, "0.75 eV": 24, "1 eV": 16, "1.25 eV": 11, "1.5 eV": 9.9, "2 eV": 12, "3 eV": 11, "5 eV": 7.4}, "plasmonic_quality_−ε1/ε2_at_633_nm": 0.22, "colour_CIELAB": {"L*": 76, "a*": 4, "b*": 1, "C*": 4}, "sunlight_absorbed_by_an_opaque_piece_percent": 36, "daylight_through_a_10_nm_film_percent": 35, "width_of_hyperbolic_range_eV": 0.0, "absorption_of_a_small_sphere_in_water_um2_per_um3": {"400 to 700 nm": 20, "700 to 1350 nm": 6.4}, "mean_interband_ε2_from_800_to_2500_nm": 19}, "ground_state": {"method": "r²SCAN", "program": "dft", "energy_above_hull_meV_per_atom": 38, "magnetic_order": "none"}, "notes_on_the_results": {"notes": ["The free electrons' plasma energy is 6.79 eV (5.8 across c and 8.5 along c). The plasmon is given for light polarised along c, where the crystal conducts best. That polarisation's ε₁ first rises through zero at 4.93 eV, but with an ε₂ of 6.8 that is too damped to count as a plasmon. The lowest zero that is sharp, or has little loss, is the plasmon at 14.64 eV.", "Up to 8 eV, the mean ε₂ of the transitions between bands has a local peak of 13 at 2.6 eV. For light polarised along c, the ε₂ of the transitions between bands is already over 1 at 0.3 eV, the lowest energy that is looked at, so no onset is given. A clear window, in which it stays under 1 just above the plasmon, is looked for only where the plasmon lies under 5 eV.", "At 633 nm, by axis, ε is 0.63 + 14i across c and −9.3 + 9.2i along c. Depending on the polarisation, it reflects 46% across c and 67% along c, a contrast of 21 points.", "The absorption of a small sphere of it in water has no strong, clear peak between 0.5 and 5 eV, but rises to 52 μm² per μm³ by 5 eV. The sphere's plasmon needs ε₁ near −3.5 and a small ε₂.", "From 5.62 eV to 6.85 eV, ε₁ is negative for one polarisation and positive for another, and that is the widest of several such stretches. But to count as hyperbolic it has to be larger in size than ε₂ in both, and no such range is 0.05 eV wide. Within that stretch it comes nearest at 6.60 eV, where ε is 0.52 + 6.5i across c and −0.71 + 5.7i along c."]}, "run_times": {"this_property": ["r²SCAN single point with independent-particle optics (4 atoms, 972 k-points, 486-point k-mesh for the optics, 66 bands, k·p interpolation between the k-points): 26 s on 4 vCPUs (AMD EPYC)."]}}